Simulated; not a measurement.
{"material": "amorphous Sb₃₈Ge₂₉Se₃₃", "family": "infrared chalcogenide glasses", "design": {"base": "Se", "second": "Ge", "second_percent": 29, "third": "Sb", "third_percent": 38, "fourth": null, "fourth_percent": 0}, "nominal_atomic_percent": {"Ge": 29.0, "Sb": 38.0, "Se": 33.0}, "method": "A learned potential (a NEP) cooled 6 melts of about 100 atoms (starting temperature 1200 K) at 0.7 K/ps, under 0.3 GPa, and another, PET-MAD, annealed them. r²SCAN+rVV10 then relaxed each glass's atoms and volume at 0 K. The melts were cooled under a load, which was chosen to bring six trial glasses near their measured densities. So fast a quench leaves more disorder than a real glass has, and the composition may really crystallise or unmix. The cells were relaxed in r²SCAN+rVV10 at one k-point, without spin, first by VASP and then more tightly by our DFT code, which moved a cell's atoms by up to 0.99 Å. The density, the neighbours, the spectrum and HSE06's levels are our DFT code's, of the cells as it left them. The moduli, the formation energy and any dielectric constant are VASP's, of the cells as VASP had left them. A cell counts as relaxed if no force is over 0.15 eV/Å. A learned potential proposes how the ions follow a strain or a field, and directions in which it slides are pinned. That can leave one cell's modulus a fifth too high. The moduli are Voigt's averages, an upper bound. Neighbours are counted within 0.4 Å of the sum of their covalent radii but not across four-membered rings, and their means are over the atoms. The mean bond length averages each kind of bond's median. The formation energy is from the elements' crystals and molecules, whose runs had their own cutoff and k-meshes, with no correction. The electrons' responses are plain r²SCAN's. The spectrum is our DFT code's, of independent electrons on a 2×2×2 mesh, with the empty bands raised by HSE06's shift. Tauc's line is fitted where α is 100,000 to 400,000 per cm. The index is at 1550 nm, from that spectrum alone. The index leaves out the defects' absorption, below the Tauc gap or under 0.25 eV in r²SCAN. A nearly gapless cell's index can be a fifth from the others'. The gap between a cell's HSE06 levels is left out where its gap at Γ in r²SCAN+rVV10 is under 0.25 eV, as such a cell may have a lower state with spin. In plain r²SCAN the mean gap of the cells whose HSE06 gaps are given is 0.47 eV at Γ, but 0.25 eV on the spectrum's mesh, so a gap at Γ can overstate a cell's band gap.", "check_against_measurements": {"summary": "Against measurements on chalcogenide films and glasses, this method's mean error, and its root-mean-square error in a change, were: density 3% low and 4% (32 cases, and 1 with no value); Young's modulus 14% low and 20% (32 cases); index 7% high and 11% (18 cases); dielectric constant κ 4% high and 24% (8 cases, and 2 with no value); Tauc gap 22% low and 29% (27 cases). Over amorphous materials of all sorts, they were 1% high and 2% for 50 bond lengths, and 1% high and 13% for 53 coordination numbers. Between like materials the Tauc gap did no better than predicting no change. There were too few cases to judge dielectric constant κ. No formation energy or thermal conductivity was compared. The check didn't have our DFT code's relaxation, spectra and levels, so the errors with those are untested.", "properties": {"density": {"bar": "met", "least_change_taken_as_resolved": "10%"}, "Young's modulus": {"bar": "missed, with an error in a change of 20%, against a bar of 13% and 44% for predicting no change", "least_change_taken_as_resolved": "22%"}, "refractive index": {"bar": "missed, with an error in a change of 11%, against a bar of 3.5% and 22% for predicting no change", "least_change_taken_as_resolved": "13%"}, "mean bond length": {"bar": "missed, with an error in a change of 2.7% among films, against a bar of 2% and 22% for predicting no change", "least_change_taken_as_resolved": "4%"}, "mean coordination number": {"bar": "missed, with an error in a change of 13% (15% among films), against a bar of 10% and 69% for predicting no change", "least_change_taken_as_resolved": "17%"}}, "failed": {"Tauc gap, between like materials": "an error in a change of 29%, against a bar of 9% and 24% for predicting no change"}}, "density_g_per_cm3": {"mean": 5.338, "standard_error": 0.026, "cells": 6}, "youngs_modulus_gpa": null, "refractive_index": {"mean": 4.434, "standard_error": 0.049, "cells": 6}, "tauc_gap_ev": {"mean": 0.518, "standard_error": 0.082, "cells": 6}, "mean_coordination": {"mean": 3.033, "standard_error": 0.02, "cells": 6}, "mean_bond_length_angstrom": {"mean": 2.627, "standard_error": 0.002, "cells": 6}, "formation_energy_ev_per_atom": {"mean": -0.018, "standard_error": 0.002, "cells": 6}, "reuss_lower_bound_on_youngs_modulus_gpa": null, "neighbours": {"Ge": {"Ge": {"number": 0.885, "median_distance_angstrom": 2.5}, "Sb": {"number": 1.328, "median_distance_angstrom": 2.698}, "Se": {"number": 1.621, "median_distance_angstrom": 2.422}}, "Sb": {"Ge": {"number": 1.013, "median_distance_angstrom": 2.698}, "Sb": {"number": 1.474, "median_distance_angstrom": 2.908}, "Se": {"number": 0.667, "median_distance_angstrom": 2.652}}, "Se": {"Ge": {"number": 1.424, "median_distance_angstrom": 2.422}, "Sb": {"number": 0.768, "median_distance_angstrom": 2.652}}}, "spectrum": {"note": "Near and below the gap it includes the defect states that so fast a quench leaves. There one cell's transition can dominate, and so coarse a mesh can exaggerate it. Points that those lowest transitions dominate are left out.", "photon_energy_ev": [1.0, 1.5, 2.0, 2.5, 3.0, 3.5], "epsilon_2": [7.841, 10.471, 13.566, 15.049, 15.759, 15.283]}, "each_cells_hse06_gap_between_levels_at_gamma_ev": [0.638, 0.587, 0.91, null, 0.631, 0.608], "hse06_shift_of_the_spectrum_ev": 0.253, "each_cells_refractive_index": [4.436, 4.505, 4.445, 4.426, 4.612, 4.255], "notes_on_the_results": {"why_null": "Values of youngs_modulus_gpa and reuss_lower_bound_on_youngs_modulus_gpa that aren't known to be sound are left out.", "remarks": ["Cell 1 gave no response to a field. The electrons didn't reach self-consistency.", "Cell 3 gave no response to a field. The electrons didn't reach self-consistency.", "Cell 4 gave no response to a field. As VASP had left it, its gap in r²SCAN is under 0.25 eV, which is too narrow for a finite field.", "HSE06's highest filled and lowest empty levels at Γ may be a defect's.", "HSE06's shift is how much further apart it puts the six levels on each side of the gap, on average, than r²SCAN does.", "Tauc's line is fitted to the cells' mean r²SCAN spectrum of independent electrons, raised by HSE06's shift, where α is 100,000 to 400,000 cm⁻¹.", "The cells that have a spectrum have a mean density of 5.338 g/cm³.", "These cells' mean spectrum absorbs at the index's wavelength (α is about 70,000 cm⁻¹), so that figure is the real part."]}, "run_times": ["melt and quench on a learned NEP in LAMMPS, and an anneal on PET-MAD-S 1.6, 6 runs (100 atoms): 700 to 1,375 s each on 4 vCPUs (AMD EPYC, Intel Xeon).", "r²SCAN+rVV10 relaxation in our DFT code, 6 runs (100 atoms): 64 to 218 s each on 8 vCPUs (AMD EPYC).", "r²SCAN optical spectrum and HSE06 levels in our DFT code, 6 runs (100 atoms): 104 to 382 s each on 16 vCPUs (AMD EPYC, Intel Xeon)."]}